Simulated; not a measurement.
{"formula": "Mn3(SeO3)4", "space_group": "P-1", "property": "one free layer's structure and bands, and the energy to peel it off the crystal", "method": {"name": "r²SCAN+U+rVV10 (U = 1.7 eV on Mn), with HSE06 for the gap that is marked so", "program": "dft", "known_error": "Layers with moments or a Hubbard U are all but untested against measurement, and in our tests of r²SCAN+rVV10 on others its exfoliation energies lay within the wide scatter of measurements for three crystals and 35% under the one measurement for a fourth, the gaps of 11 monolayers were on average a fifth narrower than tunnelling spectra give on a substrate (which itself narrows them), and the ionisation energies of three dichalcogenides were within 0.15 eV of the usual values on a substrate, so that with the narrow gaps their affinities came out 0.4 to 0.6 eV too large, while wide-gap BN's ionisation energy was 1.5 eV too small. Those tests were all without HSE06."}, "notes": ["Those differ slightly, which adds to the error of any difference between the runs, and can by itself fail a check.", "Here k is in the reciprocal vectors of the layer's cell.", "The layer's gap and levels depend on the Hubbard U, and on the program: in our tests on three such layers, two programs' gaps differed by 0.03 to 0.5 eV.", "The layer's values leave out spin–orbit coupling.", "The free layer keeps the order of spins that it has within the crystal, and no other was tried.", "The shortest contact between the crystal's layers is O–O.", "The layer was relaxed with about 14 Å of vacuum between its images, keeping its symmetry, and wasn't tested for distortions or unstable vibrations. Its cell is converged to about 0.3% by its stress, with any steps made between relaxations in fixed cells.", "The space group and the ground state are the bulk crystal's, as are the sizes of the errors in the later notes, though their warnings about the method hold for the layer too.", "The remaining notes are on the crystal's structure and ground state.", "In our tests on oxides, the gap in r²SCAN with a U missed measured ones by 0.5 eV on average, and was about as often too wide as too narrow.", "r²SCAN+U+rVV10 can choose the wrong magnetic order, or give one to a crystal that really has none."], "caution": "Some of these results are doubtful; see the notes after them.", "structure": {"free_layer": {"layer_group_in_its_standard_setting": "p-1", "cell": {"a": 8.216, "b": 9.957, "gamma": 107.02}, "columns": ["element", "x", "y", "height_Å", "moment_within_its_sphere_μB"], "atoms": [["Mn", 0.6471, 0.6789, -0.496, 4.22], ["Mn", 0.2969, 0.7876, -0.468, 3.37], ["Mn", 0.0, 0.0, 0.0, 3.4], ["Mn", 0.0, 0.5, 0.0, 3.37], ["Mn", 0.7031, 0.2124, 0.468, 3.37], ["Mn", 0.3529, 0.3211, 0.496, 4.22], ["Se", 0.9391, 0.7428, -2.356, 0.01], ["Se", 0.8538, 0.2254, -2.058, 0.01], ["Se", 0.3113, 0.4931, -1.978, 0.01], ["Se", 0.3515, 0.0925, -1.851, 0.01], ["Se", 0.6485, 0.9075, 1.851, 0.01], ["Se", 0.6887, 0.5069, 1.978, 0.01], ["Se", 0.1462, 0.7746, 2.058, 0.01], ["Se", 0.0609, 0.2572, 2.356, 0.01], ["O", 0.6851, 0.1705, -2.965, 0.0], ["O", 0.7486, 0.6258, -2.377, 0.01], ["O", 0.3477, 0.9203, -1.875, -0.01], ["O", 0.0636, 0.6556, -1.543, 0.07], ["O", 0.1413, 0.0809, -1.51, -0.01], ["O", 0.4058, 0.6615, -1.419, 0.02], ["O", 0.4528, 0.4176, -1.404, 0.0], ["O", 0.8833, 0.8358, -1.025, 0.0], ["O", 0.8042, 0.3521, -0.936, -0.03], ["O", 0.1651, 0.4213, -0.702, -0.01], ["O", 0.8131, 0.1082, -0.663, 0.01], ["O", 0.4427, 0.1511, -0.355, 0.05], ["O", 0.5573, 0.8489, 0.355, 0.05], ["O", 0.1869, 0.8918, 0.663, 0.01], ["O", 0.8349, 0.5787, 0.702, -0.01], ["O", 0.1958, 0.6479, 0.936, -0.03], ["O", 0.1167, 0.1642, 1.025, 0.0], ["O", 0.5472, 0.5824, 1.404, 0.0], ["O", 0.5942, 0.3385, 1.419, 0.02], ["O", 0.8587, 0.9191, 1.51, -0.01], ["O", 0.9364, 0.3444, 1.543, 0.07], ["O", 0.6523, 0.0797, 1.875, -0.01], ["O", 0.2515, 0.3742, 2.377, 0.01], ["O", 0.3149, 0.8295, 2.965, 0.0]], "relaxed_in": "r²SCAN+U+rVV10 (U = 1.7 eV on Mn)"}, "bulk_crystal": {"cell": {"a": 8.277, "b": 8.245, "c": 9.957, "alpha": 73.1, "beta": 93.73, "gamma": 57.71}, "sites": [["Mn", "1a", 0, 0, 0], ["Mn", "1b", 0, 0, 0.5], ["Mn", "2i", 0.0686, 0.2487, 0.2304], ["Mn", "2i", 0.0629, 0.6103, 0.3235], ["Se", "2i", 0.2697, 0.1933, 0.9644], ["Se", "2i", 0.2941, 0.1272, 0.5695], ["Se", "2i", 0.3071, 0.6766, 0.8355], ["Se", "2i", 0.3542, 0.7174, 0.329], ["O", "2i", 0.0479, 0.4216, 0.8647], ["O", "2i", 0.1018, 0.102, 0.6017], ["O", "2i", 0.1039, 0.7495, 0.9132], ["O", "2i", 0.1501, 0.7973, 0.1931], ["O", "2i", 0.141, 0.7261, 0.6745], ["O", "2i", 0.2011, 0.2799, 0.3846], ["O", "2i", 0.2206, 0.31, 0.6372], ["O", "2i", 0.2366, 0.9143, 0.3942], ["O", "2i", 0.2159, 0.0209, 0.9587], ["O", "2i", 0.2801, 0.1765, 0.1409], ["O", "2i", 0.3358, 0.5308, 0.4352], ["O", "2i", 0.4431, 0.4235, 0.9046]], "relaxed_in": "r²SCAN+U+rVV10 (U = 1.7 eV on Mn)", "starting_structure": "a calculated one from the Materials Project"}}, "values": {"exfoliation_energy_meV_per_Å2": 22.4, "exfoliation_energy_meV_per_atom": 46, "layer_band_gap_eV": 1.07, "layer_gap_is_direct": null, "layer_least_direct_gap_within_one_spin_eV": 1.09, "layer_least_direct_gap_at": "a point near k = (0.16, 0)", "layer_band_gap_hse06_eV": 2.34, "layer_ionisation_energy_eV": 6.03, "layer_electron_affinity_eV": 4.96, "layer_magnetic_order": "ferromagnetic", "layer_net_moment_μB_per_formula_unit": 13.0, "layer_thickness_between_outermost_nuclei_Å": 5.93, "layer_strain_when_freed_percent": {"least": -0.4, "greatest": 0.0}, "layer_spacing_in_the_crystal_Å": 6.73, "shortest_contact_between_layers_Å": 2.65}, "ground_state": {"method": "r²SCAN+U+rVV10", "program": "dft", "energy_above_hull_meV_per_atom": 42, "magnetic_order": "ferromagnetic", "kind_of_order_is_decided_in_this_method": false}, "notes_on_the_results": {"notes": ["The layer's gap comes out indirect, with its valence top at a point near k = (0.15, 0.14) and its conduction bottom at a point near k = (0.33, −0.18), but by under 0.1 eV, too little for the method to settle.", "In HSE06, by the DFT code, at the same positions and without spin–orbit coupling, the layer's gap is 2.34 eV. The crystal's gap in HSE06 is 1.85 eV.", "Its electrons with a Hubbard U keep the orbitals that they fill in the crystal.", "The remaining notes are on the crystal's structure and ground state.", "The crystal's relaxation moved far from the starting structure.", "The magnetic order is undecided, since the lowest states are too close to rank with confidence.", "The gap depends on the order: in r²SCAN+U+rVV10 and on the same k-points, another state, with opposed spins and no net moment, has a gap that is 0.22 eV wider."]}, "run_times": {"this_property": ["r²SCAN+U+rVV10 single point, 6 runs (38 atoms, 96 k-points, spin-polarised): 5 to 6 s each on one H100 GPU, summing to 32 s.", "r²SCAN+U+rVV10 single point, 13 runs (38 atoms, spin-polarised): from 42 s to 2.3 min (both of those: 96 k-points) on 16 vCPUs, summing to 16 min.", "r²SCAN+U+rVV10 relaxation in a fixed cell (38 atoms, 16 k-points, spin-polarised, cell with vacuum, 16 steps): 4.0 min on 16 vCPUs (AMD EPYC 9R45).", "r²SCAN+U+rVV10 relaxation in a fixed cell, 2 runs (38 atoms, 16 k-points, spin-polarised, cell with vacuum): 3.4 min (6 steps) and 5.4 min (9 steps) on one H100 GPU.", "r²SCAN+U+rVV10 relaxation in a fixed cell, 3 runs (38 atoms, 16 k-points, spin-polarised, cell with vacuum): from 12 min (4 steps) to 16 min (6 steps) on 32 vCPUs (AMD EPYC), summing to 41 min.", "r²SCAN+U+rVV10 single point (38 atoms, 9 k-points, spin-polarised, cell with vacuum): 9.7 min on 16 vCPUs (Intel Xeon).", "r²SCAN+U+rVV10 single point with band energies, 2 runs (38 atoms, 9 k-points, spin-polarised, cell with vacuum): 4.7 min (bands at 45 k-points) and 6.6 min (bands at 57 k-points) on 16 vCPUs (Intel Xeon).", "HSE06 single point with band energies, 2 runs (38 atoms, spin-polarised): 92 s (4 k-points, bands at 3 k-points, cell with vacuum) and 2.2 min (18 k-points, bands at 2 k-points) on 32 vCPUs.", "Together these used 35 vCPU-hours and 9.4 min of an H100."]}}